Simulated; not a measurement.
{"formula": "Sb2F13", "space_group": "P-1", "property": "plasma frequency and Fermi velocity", "method": {"name": "r²SCAN+rVV10", "program": "The DFT code and BoltzTraP2 26.3.1", "known_error": "In our tests on 28 metals, its plasma frequencies missed the measured ones by 13% in the median and were mostly too high, most of all in the magnets Fe and FeSn, at 1.7 and 2.6 times the measured."}, "notes": ["BoltzTraP2 interpolated the bands from 1464 irreducible k-points. The sums over the Fermi surface are at 300 K, without spin–orbit coupling. The plasma frequency is Drude's, unscreened. All electrons are taken to have one mean free path λ, which isn't calculated. Correlations that make electrons heavier are left out.", "These are the figures of the magnetic order that is given, and can change much with that order.", "The remaining notes are on the crystal's structure and ground state.", "r²SCAN+rVV10 can give a metal moments that are too large, or that the real one lacks, and can choose the wrong order."], "caution": "The crystal's structure or ground state is in some doubt; see the notes after the results.", "structure": {"cell": {"a": 4.911, "b": 6.611, "c": 7.252, "alpha": 69.33, "beta": 83.13, "gamma": 69.59}, "sites": [["Sb", "2i", 0.1522, 0.1239, 0.7236], ["F", "1a", 0, 0, 0], ["F", "2i", 0.1179, 0.8658, 0.6897], ["F", "2i", 0.2403, 0.7107, 0.3467], ["F", "2i", 0.1547, 0.3645, 0.8044], ["F", "2i", 0.2965, 0.2368, 0.473], ["F", "2i", 0.4165, 0.5194, 0.0793], ["F", "2i", 0.5196, 0.9441, 0.8398]], "relaxed_in": "r²SCAN+rVV10", "starting_structure": "a calculated one from the Materials Project"}, "values": {"plasma_frequency_eV": 0.48, "rms_fermi_velocity_1e5_m_per_s": 0.48, "resistivity_times_mean_free_path_1e-16_ohm_m2": 113, "lowest_plasma_frequency_eV": 0.21, "highest_plasma_frequency_eV": 0.62, "resistivity_times_mean_free_path_along_best_axis_1e-16_ohm_m2": 71.5, "resistivity_times_mean_free_path_along_worst_axis_1e-16_ohm_m2": 415, "spin_polarisation_of_current_percent": -100}, "ground_state": {"method": "r²SCAN+rVV10", "program": "dft", "energy_above_hull_meV_per_atom": 50, "magnetic_order": "ferromagnetic"}, "notes_on_the_results": {"notes": ["The plasma frequency is 0.62 eV at 14° from the normal to the bc plane, 0.51 at 12° from [011] and 0.21 at 15° from [01−1], with a root mean square of 0.48.", "The resistivity times λ is 71.5 × 10⁻¹⁶ Ω m² at 17° from the normal to the bc plane, 98.3 at 16° from [011] and 415 at 15° from [01−1], with a harmonic mean of 113.", "The mean plasma frequency is 0.00 eV for the majority spin and 0.48 eV for the minority spin, which add in squares. In these sums the two spins have 0.00 and 0.52 states per eV and atom. With one relaxation time, the current's spin polarisation is 100%, in favour of the minority spin.", "The remaining notes are on the crystal's structure and ground state.", "The crystal's relaxation moved far from the starting structure.", "The crystal's carriers and moments are those of holes in its anions' p bands. A functional without exact exchange spreads such holes too far, and so can a hybrid on the same symmetric structure. A real crystal would probably trap them, on single anions or in bonds between two, and not be a magnetic metal. The crystal's molecules are separate and have unpaired electrons, so the run could miss a gap that needs those to stay on their own molecules, or the molecules to distort or pair up."]}, "run_times": {"this_property": ["r²SCAN+rVV10 single point with band energies, 7 runs (15 atoms, 462 k-points, spin-polarised): from 35 s to 74 s (both of those: bands at 488 k-points) on 16 vCPUs, summing to 6.0 min.", "BoltzTraP2, band interpolation and Boltzmann transport, 3 runs (15 atoms, 16 bands): from 4 s (194 irreducible k-points) to 11 s (1,464 irreducible k-points) on 4 vCPUs (Intel Xeon), summing to 20 s.", "Together these used 97 vCPU-minutes."]}}